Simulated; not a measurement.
{"formula": "VNi8", "space_group": "I4/mmm", "property": "magnetic ground state among collinear orders", "method": {"name": "r²SCAN", "program": "dft", "known_error": "On metals of V to Ni other than oxides and halides in our tests, it told rightly whether a magnet has a net moment or is an antiferromagnet in 82 of 96, made strong magnets' net moments 14% too large on average, and gave moments to 13 of 22 that have no magnetic order. Its competing phases and elements may have used any of our builds. Put on one zero, their energies agreed within 0.13 meV per atom in nine of ten, but about one magnetic run in fifty ended in another state."}, "notes": ["The moments are spins alone, and a site's is that within a sphere whose radius is about 0.4 of its atom's shortest bond.", "A label such as Ni1 counts that element's sites, in the structure's order.", "Moments that are too large can reverse the polarisation's sign, as they do in iron.", "In our tests r²SCAN made most magnetic metals' net moments too large, a few by over half. A weak moment can be several times too large, and even a large one may not be real."], "caution": "Some of these results are doubtful; see the notes after them.", "structure": {"cell": {"a": 7.415, "c": 3.482}, "sites": [["V", "2a", 0, 0, 0], ["Ni", "8h", 0.3348, 0.3348, 0], ["Ni", "8i", 0.3326, 0, 0]], "relaxed_in": "r²SCAN", "starting_structure": "a calculated one from the Alexandria database"}, "values": {"magnetic_order": "ferrimagnetic", "kind_of_order_is_decided_in_this_method": true, "net_moment_μB_per_formula_unit": 2.84, "magnetisation_T": 0.35, "site_moments_μB": {"V": -0.42, "Ni1": 0.41, "Ni2": 0.5}, "spin_polarisation_at_fermi_level_percent": -64, "list_of_orders": [{"order": "the ground state's order (spins opposed in all of the Ni1–V pairs at 2.46 Å, none of the Ni2–Ni2 pairs at 2.47 Å and none of the Ni1–Ni2 pairs at 2.48 Å)", "energy_meV_per_magnetic_atom": 0}, {"order": "spins opposed in all of the Ni2–Ni2 pairs at 2.47 Å (no moment on V and 0.2 μB on only 1/4 of the Ni)", "energy_meV_per_magnetic_atom": 16.4}, {"order": "spins opposed in all of the Ni2–Ni2 pairs at 2.47 Å and all of the Ni1–Ni2 pairs at 2.48 Å (no moment on V and 0.2 μB on only 1/4 of the Ni)", "energy_meV_per_magnetic_atom": 16.4}]}, "ground_state": {"method": "r²SCAN", "program": "dft", "energy_above_hull_meV_per_atom": 8}, "notes_on_the_results": {"notes": ["By their coarse meshes of k-points, the list's energies can be several meV off.", "The polarisation is averaged over about 0.1 eV, and is negative since it favours the minority spin.", "Spins are opposed in all of the Ni1–V pairs at 2.46 Å and in none of the Ni1–Ni2 pairs at 2.46 Å.", "This is the lowest state found from 54 collinear starts. The list's distances and energies, per V or Ni atom, are from rougher runs with fewer k-points, on the structure relaxed from parallel spins. Some spins of a parallel start turned over by themselves, so there is no relaxed parallel state to compare with. The list leaves out further states, from +16.8 up."]}}